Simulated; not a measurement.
{"formula": "Ag3RuBr2F6", "space_group": "C2/m", "property": "band gap", "method": {"name": "HSE06, without phonons or spin–orbit coupling", "program": "dft", "known_error": "In our one test on a magnet of a 4d or 5d metal HSE06's gap was about 2 eV wider than the measured one, and in 44 magnetic insulators of 3d metals it missed by 0.7 eV on average."}, "notes": ["Whether the gap is direct is judged in the zone of the magnetic cell, which is twice as large as the crystal's primitive cell and folds its bands.", "The remaining notes are on the crystal's structure and ground state.", "r²SCAN can choose the wrong magnetic order, or give one to a crystal that really has none."], "caution": "The crystal's structure or ground state is in some doubt; see the notes after the results.", "values": {"band_gap_eV": 0.9, "gap_type": "indirect", "least_direct_gap_eV": 1.0}, "structure": {"cell": {"a": 13.509, "b": 6.873, "c": 4.706, "beta": 90.43}, "sites": [["Ag", "2a", 0, 0, 0], ["Ag", "4f", 0.25, 0.25, 0.5], ["Ru", "2d", 0, 0.5, 0.5], ["Br", "4i", 0.1883, 0, 0.1316], ["F", "4i", 0.3857, 0, 0.725], ["F", "8j", 0.0599, 0.3037, 0.721]], "relaxed_in": "r²SCAN", "starting_structure": "a calculated one from the Alexandria database"}, "ground_state": {"method": "r²SCAN", "program": "dft", "energy_above_hull_meV_per_atom": 0, "band_gap_eV": 0.36, "magnetic_order": "antiferromagnetic"}, "notes_on_the_results": {"notes": ["The remaining notes are on the crystal's structure and ground state.", "The ground state leaves out spin–orbit coupling, which is strong on Ru, and can change or remove the moments, and with them the order and any gap."]}, "run_times": {"this_property": ["HSE06 single point with band energies (24 atoms, 3×3×3 k-mesh, bands at 7 k-points, spin-polarised): 77 s on 16 vCPUs (AMD EPYC).", "PBEsol+U single point (24 atoms, 12 k-points, spin-polarised): 36 s on 4 vCPUs (Intel Xeon).", "HSE06 single point (24 atoms, 3×3×3 k-mesh, spin-polarised): 53 s on 16 vCPUs (AMD EPYC).", "Together these used 37 vCPU-minutes."]}}